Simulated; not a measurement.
{"formula": "Fr2TcF7", "space_group": "C2/c", "property": "refractive index and optical absorption", "method": {"name": "r²SCAN by independent particles, moved to HSE06's gap, without excitons, local fields, phonons or spin–orbit coupling", "program": "dft", "known_error": "We have no test on magnets, and in our tests on 54 other crystals with direct gaps over 1.2 eV, it missed the refractive index measured below the gap by 3% on average."}, "notes": ["In a magnet one shift for all transitions is crude, and those within an ion's own shell, which colour many such crystals, are missing.", "Spin–orbit coupling, which is left out, may change the gap and this spectrum.", "The onsets share the error of HSE06's gap. In our one test on a magnet of a 4d or 5d metal HSE06's gap was about 2 eV wider than the measured one, and in 44 magnetic insulators of 3d metals it missed by 0.7 eV on average.", "Coordinates of k are in the reciprocal axes of the conventional cell.", "The remaining notes are on the crystal's structure and ground state.", "Nearly all the compounds of Fr from which the hull is built are copies of like elements' compounds, so a missing competing phase is likelier than usual.", "r²SCAN can choose the wrong magnetic order, or give one to a crystal that really has none."], "caution": "Some of these results are doubtful; see the notes after them.", "structure": {"cell": {"a": 15.75, "b": 6.51, "c": 10.614, "beta": 134.49}, "sites": [["Fr", "8f", 0.1678, 0.0412, 0.2539], ["Tc", "4e", 0, 0.5256, 0.25], ["F", "4e", 0, 0.824, 0.25], ["F", "8f", 0.0675, 0.2827, 0.4015], ["F", "8f", 0.0742, 0.3841, 0.9809], ["F", "8f", 0.1513, 0.4684, 0.8198]], "relaxed_in": "r²SCAN", "starting_structure": "a guess, made by putting other elements into another crystal's structure, with its cell estimated from like compounds, by learned potentials and a fit to DFT's volumes"}, "values": {"refractive_index_at_long_wavelengths": 1.62, "electronic_permittivity": 2.62, "refractive_index_at_589_nm": 1.64, "refractive_index_at_589_nm_by_polarisation": {"along a": 1.61, "along b": 1.65, "perpendicular to the ab plane": 1.65}, "birefringence_at_long_wavelengths": 0.044, "birefringence_at_589_nm": 0.048, "abbe_number": 51, "onset_of_direct_absorption_at_1_per_μm_eV": 6.03, "onset_above_band_gap_eV": 2.16, "onset_of_direct_absorption_at_10_per_μm_eV": 6.44, "direct_absorption_at_589_nm_per_μm": 0, "efficiency_of_an_ideal_solar_cell_0.5_μm_thick_by_direct_absorption_percent": 0.0}, "ground_state": {"method": "r²SCAN", "program": "dft", "energy_above_hull_meV_per_atom": 0, "magnetic_order": "antiferromagnetic", "kind_of_order_is_decided_in_this_method": false}, "notes_on_the_results": {"notes": ["Every transition is moved up by 1.60 eV, which makes the least direct gap 3.89 eV, as in HSE06. That is also its band gap, to within 0.02 eV.", "The transition across r²SCAN's least direct gap, at a point near k = (1, 0.33, −0.5), is forbidden or nearly so: its Kane energy 2|p|²/m is under 0.01 eV. No transition at that point up to 3.0 eV higher has a mean Kane energy of 1 eV.", "Direct absorption that is under 1 per μm, but can still matter in a thick piece, begins at the least direct gap of 3.89 eV.", "Some polarisation reaches 1 per μm at 4.51 eV, but from 4.55 to 5.41 eV none does, and only at 6.08 eV do they all. The first polarisation lies along b and the last perpendicular to the ab plane, 90° apart. In between, the strongest absorption falls back to 0.00 per μm, at 4.79 eV.", "Up to 11 eV, the mean ε₂, smoothed by 0.1 eV, has 5 peaks, of which the lowest in energy and the most prominent are 1.4 at 6.6 eV, 2.6 at 7.0 eV, 3.0 at 9.3 eV and 2.5 at 10.1 eV.", "A weaker band lies below the main absorption, and the onset at 1 per μm may be either's.", "The remaining notes are on the crystal's structure and ground state.", "The magnetic order is undecided, since the lowest states are too close to rank with confidence.", "Without a U, the gap in r²SCAN of a compound with moments on an open d shell can be several times too narrow."]}, "run_times": {"this_property": ["HSE06 single point with band energies (20 atoms, 16 k-points, bands at 5 k-points, spin-polarised): 74 s on 32 vCPUs (Intel Xeon).", "r²SCAN single point with independent-particle optics, 2 runs (20 atoms, 96 k-points, spin-polarised): 60 s (1 k-point for the optics, 42 empty bands) and 27 min (86 empty bands, k·p interpolation between the k-points) on 16 vCPUs.", "Together these used 8.0 vCPU-hours."]}}